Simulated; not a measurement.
{"formula": "SrAgSn3", "space_group": "I4mm", "property": "Bader charges", "method": {"name": "r²SCAN, with Bader's analysis of the density", "program": "our DFT code", "known_error": "In our tests on over 100 crystals, our DFT code's and VASP's mean charges of an element differed by 0.01 e in the median, and by about 0.3 e at most, in perchlorates, where our DFT code's match a calculation with all the electrons."}, "notes": ["Sites are numbered by element in the order of the structure's list, and are given only where an element's atoms differ by 0.05 e or more.", "A Bader charge is not an oxidation state: in a salt it's usually smaller, and in an alloy it also counts how the atoms share the space.", "Our own script averages the atoms' charges, and gives any maximum of the density on a bond between two like atoms of a non-metal or metalloid to those atoms.", "Electrons between the atoms, as in an electride, count as an atom's unless the density has a maximum there.", "The values leave out spin–orbit coupling.", "The remaining notes are on the crystal's structure and ground state.", "r²SCAN puts grey tin, the reference for Sn, about 0.1 eV per atom too far below white tin, the metal (against the real difference in Mehl et al., arXiv:2010.07168). So a metal's formation energy can be about 0.1 eV too high for each Sn atom, as our fit to measured intermetallics also finds, with a wide scatter. That changes its energy above the hull only where elemental Sn is a competing phase."], "values": {"mean_charges_e": {"Sr": 1.45, "Ag": -0.57, "Sn": -0.29}, "charges_of_unlike_sites_e": {"Sn1": -0.41, "Sn2": -0.23}, "mean_basin_volumes_Å3": {"Sr": 22.2, "Ag": 25.4, "Sn": 31.0}}, "structure": {"cell": {"a": 4.981, "c": 11.335}, "sites": [["Sr", "2a", 0, 0, 0], ["Ag", "2a", 0, 0, 0.3622], ["Sn", "2a", 0, 0, 0.5996], ["Sn", "4b", 0, 0.5, 0.2488]], "relaxed_in": "r²SCAN", "starting_structure": "a calculated one from the Open Quantum Materials Database"}, "ground_state": {"method": "r²SCAN", "program": "our DFT code", "energy_above_hull_meV_per_atom": 42, "magnetic_order": "none"}, "run_times": {"this_property": ["Our DFT code, r²SCAN single point with Bader charges (5 atoms, 600 k-points): 15 s on 4 vCPUs (AMD EPYC)."]}}